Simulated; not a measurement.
{"formula": "TaI2Cl3", "space_group": "P-1", "property": "point defect", "of": {"defect": "Te on I's site", "site": ["I", "2i", 0.2911, 0.1741, 0.9622]}, "method": {"name": "r²SCAN+rVV10 supercell at one k-point, searched from several starting structures in PBEsol, corrected for its size, and set against HSE06's band edges", "program": "VASP 6.6.1, with our DFT code for the band edges and the permittivity, and pydefect 0.10.1 for the correction", "known_error": "Twenty-four acceptors' levels were 0.26 eV from measured ones on average, and mostly too deep; formation energies were 0.5 eV off for Schottky and Frenkel pairs, nearly all in halides, and a like calculation of neutral oxygen vacancies was 0.8 eV off."}, "notes": ["Only the nearest neighbours are listed, so longer bonds may be left out.", "The remaining notes are on the crystal's structure and ground state.", "With spin–orbit coupling a gap in r²SCAN+rVV10 is usually too narrow, so it needn't be nearer the real one than the gap without."], "caution": "Some of these results are doubtful; see the notes after them.", "structure": {"cell": {"a": 6.223, "b": 6.971, "c": 10.429, "alpha": 109.41, "beta": 91.84, "gamma": 112.48}, "sites": [["Ta", "2i", 0.1092, 0.2384, 0.2195], ["I", "2i", 0.2911, 0.1741, 0.9622], ["I", "2i", 0.4962, 0.6072, 0.3456], ["Cl", "2i", 0.0983, 0.783, 0.6057], ["Cl", "2i", 0.0779, 0.5803, 0.8567], ["Cl", "2i", 0.2706, 0.0045, 0.2522]], "relaxed_in": "r²SCAN+rVV10", "starting_structure": "a calculated one from the Open Quantum Materials Database"}, "values": {"stable_charges": null, "transition_levels": null, "formation_energy_with_fermi_level_at_valence_band_top_eV": null, "formation_energy_with_fermi_level_in_mid_gap_eV": null}, "ground_state": {"method": "r²SCAN+rVV10", "program": "our DFT code", "energy_above_hull_meV_per_atom": 15, "magnetic_order": "none"}, "notes_on_the_results": {"notes": ["Charges from +1 to −1 were calculated, in a supercell of 48 atoms whose images lie 12.0 Å apart. There, at one mean-value k-point, away from Γ, VASP relaxed ten defect structures with PBEsol, and then, with r²SCAN+rVV10, the best at each charge that the defect held. A relaxation stops, often at its first step in the second functional, once it is predicted to gain under 4 meV more in the first or 8 meV in the second, and that gain is counted. One that runs out of steps may have up to 50 meV left. The size correction (after Kumagai and Oba) uses a static permittivity of 4.9 to 8.1 by axis. Of two sites it is on the one that is lowest at a charge of −1, by 0.02 eV in PBEsol. Its other charges were started only there, and on another site its levels may differ.", "The band edges are HSE06's, by our DFT code, 2.4 eV apart. Aligned by the mean electrostatic potential, HSE06's valence-band top lies 0.35 eV below r²SCAN+rVV10's, and its conduction-band bottom 0.25 eV above r²SCAN+rVV10's, whose gap is 1.85 eV with the supercell's settings. These values leave out spin–orbit coupling, which narrows the ground state's gap by 0.23 eV. Unless it is said below, a deep level stays put while those edges move, so its depth changes by that edge's shift.", "The defect's levels aren't settled, since at a charge of +1 the whole cell rearranged. Started from the same rearrangement, the perfect supercell gains nothing that matters in PBEsol, so the rearrangement is the defect's own, and reaches too far for this cell.", "The study goes on without counting those runs of the defect, so none of the numbers below is settled. As the Fermi level rises through the gap, the defect's charge goes from +1 to 0, then −1. (+1/0) lies 0.67 eV above the valence-band top and 1.78 eV below the conduction-band bottom. (0/−1) lies 1.71 eV above the valence-band top and 0.74 eV below the conduction-band bottom. A missing state could only deepen the acceptor level.", "At a charge of −1, it has 2 Ta at 2.72 to 2.77 Å, where I had 2 Ta at 2.91 to 2.94 Å. At a charge of 0, with one unpaired electron and 68% of the atoms' spin on one Te, it has 2 Ta at 2.89 Å and 2 Cl at 3.44 Å, where I had 2 Ta at 2.91 to 2.94 Å and 2 Cl at 3.58 Å. At a charge of +1, it has 1 Cl at 2.44 Å and 2 Ta at 2.88 to 2.96 Å, where I had 2 Ta at 2.91 to 2.94 Å, and lies 0.4 Å off the site, and one Cl atom has moved 0.8 Å towards the defect's site.", "Formation energy, not settled: 0.90 eV with the Fermi level in mid-gap (0.24 eV at the valence-band top and 0.17 eV at the conduction-band bottom), with chemical potentials, counted from the elements at 0 K, of 0.00 eV for Te and −0.31 eV for I, in equilibrium with solid TaCl₅ from the Materials Project, solid TaI₅ from the Materials Project, solid TaI₂Cl₂ from the Materials Project and solid TaTe₄I from the Materials Project. By these energies the crystal can't form from Cl₂ and I₂ at 1000 K and 1 bar (−1.20 eV for Cl and −1.06 eV for I), so, of the growths that its competing phases allow, the one that needs the least of those gases is taken, whether or not it is the best. These energies put the crystal 15 meV per atom above its competing phases of other formulas, which is within the functional's error, so it is taken as level with them, which narrows the chemical potentials' range or fixes them.", "At a charge of −1 the defect can capture a hole from the valence-band top, which frees 1.71 eV. Its luminescence isn't settled, since its levels aren't, so these numbers are only for information. The atoms then move, by 4.5 amu^½ Å in mass-weighted distance, and give 0.56 eV to phonons, so the emission peaks at 1.15 eV. Of that relaxation, 0.12 eV is the correction for the cell's size, mostly for the ions' polarisation beyond it. The motion and its forces are only those within the cell. By the forces that set off that motion, the phonons' mean energy is 21 meV, and so the Huang–Rhys factor is 27. That makes the band 0.26 eV wide at half its height in the cold, and 0.41 eV at 300 K. The two states' parabolas cross 0.59 eV up, which is the classical barrier to capture without light. Any error in HSE06's gap passes into these energies.", "At a charge of +1 at least one starting structure didn't settle, or rearranged the whole cell, and is left out.", "These further numbers aren't settled. Another state at a charge of +1 isn't counted, since the whole cell rearranged. If it is counted, then by r²SCAN+rVV10's own states, at +1, 0 and −1, (+1/0) lies 0.84 eV above the valence-band top.", "The remaining notes are on the crystal's structure and ground state.", "The crystal's relaxation moved far from the starting structure.", "In our tests on crystals of molecules, so narrow a gap in r²SCAN+rVV10 was typically 25 to 40% narrower than HSE06's."]}, "run_times": {"this_property": ["Our DFT code, r²SCAN single point (12 atoms, 24 k-points): 11 s on 4 vCPUs (Intel Xeon).", "Our DFT code, r²SCAN single point (12 atoms, 120 k-points): 15 s on 16 vCPUs (Intel Xeon).", "Our DFT code, r²SCAN single point with band energies, 2 runs (12 atoms, 24 k-points): 10 s (bands at 38 k-points) and 11 s (bands at 77 k-points) on 16 vCPUs (Intel Xeon).", "Our DFT code, r²SCAN single point with band energies, 2 runs (12 atoms): 17 s (24 k-points, bands at 15 k-points) and 36 s (60 k-points, bands at 4 k-points) on 4 vCPUs (Intel Xeon).", "Our DFT code, HSE06 single point with band energies (12 atoms, 24 k-points, bands at 3 k-points): 4.4 min on 16 vCPUs (Intel Xeon).", "Our DFT code, r²SCAN DFPT Γ-point phonons, permittivity and Born charges with their ground state (12 atoms, 48 k-points, further k-points of its own for the field's response): 78 s on 16 vCPUs (Intel Xeon).", "pydefect, finite-size charge corrections, 11 runs: 1 to 3 s each on 4 vCPUs (AMD EPYC), summing to 22 s.", "Its runs, timed or not, include those on the perfect crystal, and any on an element, but not those behind its hull of competing phases."]}}